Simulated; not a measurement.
{"formula": "Zr2FeP2", "space_group": "C2/m", "property": "orbital make-up of the electronic states", "method": {"name": "r²SCAN, with Löwdin's projections of the states", "program": "our DFT code", "known_error": "In our tests on 61 crystals, our DFT code and VASP agreed within 0.05 eV on a centre and 1 point on a share nine times in ten, but another choice of orbitals often changes a share by 10 to 60% of itself, and typically moves a centre by 0.1 eV, or by 0.3 for an early metal's d and 0.7 for a metal's p."}, "notes": ["Our DFT code projects the states on free atoms' orbitals, made orthogonal by Löwdin's method, and our own script averages over energy, so counts and shares are approximate.", "A shell's centre is the mean energy of the middle 80% of its filled states, over all its element's atoms, and its marks are the means around their 10% and 90% points. Its count includes its share of the bonds, so a formally empty shell has one too.", "Energies are from the Fermi level, and states are counted down to −12 eV, or −17 for Zr 4d and P 3p. A shell may have gaps between its marks, so its centre is a mean and needn't be a level. Weight in a distant band can pull a mark far out, and the centre too.", "Densities of states are of both spins, and are converged to about 5%, except beside narrow peaks and in dips. Those at the Fermi level are averaged over about 0.1 eV, so beside a steep edge they take in its tail.", "The rest of the states lies in shells that aren't named, such as most elements' outer s, or in no orbital, as between the atoms. Most metals' empty p shells aren't projected on, so their neighbours' counts and shares take in part of that weight.", "The remaining notes are on the crystal's structure and ground state.", "r²SCAN puts the magnetic metals Cr, Fe and Co too low in energy beside many of their compounds, so one that has been made can seem unstable, most of all where that element is among its competing phases.", "r²SCAN can give a metal moments that are too large, or that the real one lacks, and can choose the wrong order."], "structure": {"cell": {"a": 6.683, "b": 3.889, "c": 12.445, "beta": 90.12}, "sites": [["Zr", "4i", 0.3321, 0, 0.3857], ["Zr", "4i", 0.3344, 0, 0.115], ["Fe", "4i", 0.0043, 0, 0.2277], ["P", "2a", 0, 0, 0], ["P", "2c", 0, 0, 0.5], ["P", "4i", 0.3325, 0, 0.7476]], "relaxed_in": "r²SCAN", "starting_structure": "a guess, made by putting other elements into another crystal's structure, and relaxing or resizing it with learned potentials"}, "values": {"filled_shells": {"Zr 4d": {"electrons_per_atom": 3.2, "centre_eV": -3.08, "lower_mark_eV": null, "upper_mark_eV": -0.7}, "Fe 3d": {"electrons_per_atom": 7.0, "centre_eV": -2.09, "lower_mark_eV": -4.7, "upper_mark_eV": -0.7}, "P 3p": {"electrons_per_atom": 3.8, "centre_eV": -4.37, "lower_mark_eV": -6.1, "upper_mark_eV": -2.2}}, "states_at_the_fermi_level_per_eV_per_atom": 0.2, "mean_states_per_eV_per_atom_in_ranges_from_the_fermi_level": {"−1.5 to 0 eV": 0.65, "−0.3 to 0 eV": 0.24, "0 to 0.3 eV": 0.35, "0 to 1.5 eV": 0.5}, "shares_at_the_fermi_level_percent": {"Zr 4d": 45, "Fe 3d": 36, "P 3p": 11, "the rest": 8}, "states_at_the_fermi_level_per_eV_per_atom_of_its_element": {"Zr 4d": 0.23, "Fe 3d": 0.37, "P 3p": 0.056}}, "ground_state": {"method": "r²SCAN", "program": "our DFT code", "energy_above_hull_meV_per_atom": 79, "magnetic_order": "antiferromagnetic"}, "notes_on_the_results": {"notes": ["Part of Zr 4d lies far down, among the s bands, which pull its lower mark down to −7.9 eV, so that isn't given as a value.", "Within 1.5 eV of the Fermi level the density of states, per eV and atom and averaged over about 0.1 eV, is highest (0.95) at −1.05 eV. It stays above half of that from −2.68 to −0.38 eV, which reaches beyond those 1.5 eV. Within 1.5 eV of the Fermi level it is lowest (0.18) at −0.05 eV.", "The remaining notes are on the crystal's structure and ground state.", "The crystal's relaxation began in space group P6_3/mmc with 10 atoms in the primitive cell, and didn't keep that symmetry.", "Against the structure on which the magnetic orders were first compared, the lowest one's relaxation shifts atoms by up to 0.28 Å."]}, "run_times": {"this_property": ["Our DFT code, r²SCAN single point with density of states (20 atoms, 486 k-points, 2,890-point k-mesh for the density of states, spin-polarised): 4.0 min on 16 vCPUs (AMD EPYC)."]}}